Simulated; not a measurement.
{"material": "amorphous Zr₀.₇Al₀.₃O₁.₁₃N₀.₄₈ on 4H-SiC", "family": "amorphous insulators on GaN and silicon carbide", "design": {"channel": "4H-SiC", "host": "Zr", "guest": "Al", "share": 0.3, "nitrogen": 0.3}, "what": "one periodic stack of amorphous Zr₀.₇Al₀.₃O₁.₁₃N₀.₄₈ and 4H-SiC(0001), with two interfaces", "formula": "Al12Zr28C120H24N22O53Si120", "method": "Quenched from the melt with the learned potential PET-MAD, and partly relaxed in r²SCAN with the channel's inner planes held. The barriers use this stack's line-up, HSE06 edges for the channel, and dielectric-dependent PBE0 edges for the vibrating glass. The channel is two mirrored halves, whose backs are capped with hydrogen and face each other across a gap.", "check_against_measurements": {"summary": "Barriers for holes were compared with 18 photoemission values from three groups, mostly of simple oxides on GaN. A change of insulator within one group's values was 0.63 eV off, against 1.03 eV for predicting no change, but among the metal oxides alone it was hardly better than predicting no change. Barriers for electrons failed the same check (1.6 eV off, no better than no change), and oxynitrides, the interface's own dipole and the other properties are unchecked.", "properties": {"barrier for holes": {"bar": "missed, with an error in a change of 0.63 eV, where 0.5 was allowed and predicting no change gives 1.03", "least_change_taken_as_resolved": "0.65 eV"}}, "failed": {"barrier for electrons": "an error in a change of 1.63 eV, against a bar of 0.50 and 1.60 for predicting no change"}}, "known_limit": "Against 12 measured cases on GaN and SiC, ten of this method's conduction edges were within about 0.8 eV, as often high as low. MgO's was about 3 eV too low, and that of an oxide of Al and Ti 1.5 eV too high. So a change in the barrier for electrons between insulators was no better than predicting none.", "caveats": ["By our own rule, a cell is partly crystallised if its cations' strongest Bragg peak is over half a perfect crystal's. Glassy ones have 0.15 to 0.4 of it, and some lie between.", "The hybrid's gaps of these glasses can miss those of real films by about 2 eV either way. Silica's is 9.9 eV against a measured 8.9 (Afanas'ev and Stesmans, 2000), and MgO's barriers on GaN are 2.3 eV for holes and 0.1 for electrons, against a measured 1.2 and 2.8 (Supardan and colleagues, 2019)."], "quench_ps": 13.8, "partly_crystallised": false, "strongest_bragg_peak_of_the_cations": 0.206, "barriers_ev": {"electrons": 0.075, "holes": 0.985}, "r2scan_gap_at_one_k_point_ev": 2.54, "largest_force_left_ev_angstrom": 0.09, "structure_from_learned_potential": {"lattice_angstrom": [[9.228, 5.328, 0.0], [-9.228, 5.328, 0.0], [0.0, 0.0, 43.9]], "sites_fractional": [["Si", 0.9969, 0.4982, 0.6241], ["Si", 0.1648, 0.8347, 0.6265], ["Si", 0.9992, 0.0017, 0.6251], ["Si", 0.1661, 0.3359, 0.6236], ["Si", 0.3328, 0.6647, 0.6256], ["Si", 0.3315, 0.1682, 0.6256], ["Si", 0.4954, 0.5016, 0.6244], ["Si", 0.6666, 0.8335, 0.6234], ["Si", 0.4938, 0.9957, 0.6234], ["Si", 0.6633, 0.3372, 0.6233], ["Si", 0.8289, 0.6671, 0.6235], ["Si", 0.8313, 0.1652, 0.624], ["C", 0.1648, 0.667, 0.6113], ["C", 0.3295, 0.0003, 0.6104], ["C", 0.165, 0.1675, 0.6103], ["C", 0.3304, 0.5004, 0.6093], ["C", 0.4981, 0.8317, 0.6097], ["C", 0.497, 0.3338, 0.61], ["C", 0.6649, 0.6667, 0.6092], ["C", 0.8337, 0.0011, 0.61], ["C", 0.6637, 0.1673, 0.6109], ["C", 0.8324, 0.5015, 0.6098], ["C", 0.9979, 0.8338, 0.6111], ["C", 0.9975, 0.3329, 0.61], ["Si", 0.1666, 0.667, 0.5676], ["Si", 0.3322, 0.9998, 0.5673], ["Si", 0.1665, 0.1667, 0.5672], ["Si", 0.3329, 0.5002, 0.5668], ["Si", 0.4992, 0.8325, 0.5669], ["Si", 0.499, 0.333, 0.567], ["Si", 0.6663, 0.6666, 0.5666], ["Si", 0.8338, 0.0003, 0.5669], ["Si", 0.6659, 0.1667, 0.5671], ["Si", 0.8334, 0.5005, 0.5666], ["Si", 0.9998, 0.8336, 0.5674], ["Si", 0.9998, 0.3334, 0.5668], ["C", 0.1667, 0.5, 0.5527], ["C", 0.3333, 0.8333, 0.5527], ["C", 0.1667, 1.0, 0.5527], ["C", 0.3333, 0.3333, 0.5527], ["C", 0.5, 0.6667, 0.5527], ["C", 0.5, 0.1667, 0.5527], ["C", 0.6667, 0.5, 0.5527], ["C", 0.8333, 0.8333, 0.5527], ["C", 0.6667, 1.0, 0.5527], ["C", 0.8333, 0.3333, 0.5527], ["C", 0.0, 0.6667, 0.5527], ["C", 0.0, 0.1667, 0.5527], ["Si", 0.1667, 0.5, 0.5095], ["Si", 0.3333, 0.8333, 0.5095], ["Si", 0.1667, 1.0, 0.5095], ["Si", 0.3333, 0.3333, 0.5095], ["Si", 0.5, 0.6667, 0.5095], ["Si", 0.5, 0.1667, 0.5095], ["Si", 0.6667, 0.5, 0.5095], ["Si", 0.8333, 0.8333, 0.5095], ["Si", 0.6667, 1.0, 0.5095], ["Si", 0.8333, 0.3333, 0.5095], ["Si", 0.0, 0.6667, 0.5095], ["Si", 0.0, 0.1667, 0.5095], ["C", 0.1667, 0.6667, 0.4952], ["C", 0.3333, 0.0, 0.4952], ["C", 0.1667, 0.1667, 0.4952], ["C", 0.3333, 0.5, 0.4952], ["C", 0.5, 0.8333, 0.4952], ["C", 0.5, 0.3333, 0.4952], ["C", 0.6667, 0.6667, 0.4952], ["C", 0.8333, 0.0, 0.4952], ["C", 0.6667, 0.1667, 0.4952], ["C", 0.8333, 0.5, 0.4952], ["C", 0.0, 0.8333, 0.4952], ["C", 0.0, 0.3333, 0.4952], ["Si", 0.1667, 0.6667, 0.4522], ["Si", 0.3333, 0.0, 0.4522], ["Si", 0.1667, 0.1667, 0.4522], ["Si", 0.3333, 0.5, 0.4522], ["Si", 0.5, 0.8333, 0.4522], ["Si", 0.5, 0.3333, 0.4522], ["Si", 0.6667, 0.6667, 0.4522], ["Si", 0.8333, 0.0, 0.4522], ["Si", 0.6667, 0.1667, 0.4522], ["Si", 0.8333, 0.5, 0.4522], ["Si", 0.0, 0.8333, 0.4522], ["Si", 0.0, 0.3333, 0.4522], ["C", 1.0, 0.5, 0.438], ["C", 0.1667, 0.8333, 0.438], ["C", 0.0, 0.0, 0.438], ["C", 0.1667, 0.3333, 0.438], ["C", 0.3333, 0.6667, 0.438], ["C", 0.3333, 0.1667, 0.438], ["C", 0.5, 0.5, 0.438], ["C", 0.6667, 0.8333, 0.438], ["C", 0.5, 1.0, 0.438], ["C", 0.6667, 0.3333, 0.438], ["C", 0.8333, 0.6667, 0.438], ["C", 0.8333, 0.1667, 0.438], ["Si", 1.0, 0.5, 0.3948], ["Si", 0.1667, 0.8333, 0.3948], ["Si", 0.0, 0.0, 0.3948], ["Si", 0.1667, 0.3333, 0.3948], ["Si", 0.3333, 0.6667, 0.3948], ["Si", 0.3333, 0.1667, 0.3948], ["Si", 0.5, 0.5, 0.3948], ["Si", 0.6667, 0.8333, 0.3948], ["Si", 0.5, 1.0, 0.3948], ["Si", 0.6667, 0.3333, 0.3948], ["Si", 0.8333, 0.6667, 0.3948], ["Si", 0.8333, 0.1667, 0.3948], ["C", 0.1667, 0.6667, 0.3805], ["C", 0.3333, 0.0, 0.3805], ["C", 0.1667, 0.1667, 0.3805], ["C", 0.3333, 0.5, 0.3805], ["C", 0.5, 0.8333, 0.3805], ["C", 0.5, 0.3333, 0.3805], ["C", 0.6667, 0.6667, 0.3805], ["C", 0.8333, 0.0, 0.3805], ["C", 0.6667, 0.1667, 0.3805], ["C", 0.8333, 0.5, 0.3805], ["C", 0.0, 0.8333, 0.3805], ["C", 0.0, 0.3333, 0.3805], ["H", 0.1667, 0.6667, 0.3561], ["H", 0.3333, 0.0, 0.3561], ["H", 0.1667, 0.1667, 0.3561], ["H", 0.3333, 0.5, 0.3561], ["H", 0.5, 0.8333, 0.3561], ["H", 0.5, 0.3333, 0.3561], ["H", 0.6667, 0.6667, 0.3561], ["H", 0.8333, 0.0, 0.3561], ["H", 0.6667, 0.1667, 0.3561], ["H", 0.8333, 0.5, 0.3561], ["H", 0.0, 0.8333, 0.3561], ["H", 0.0, 0.3333, 0.3561], ["Si", 0.0024, 0.4992, 0.999], ["Si", 0.1655, 0.8342, 0.0], ["Si", 0.0072, 0.0063, 0.998], ["Si", 0.1695, 0.336, 0.0014], ["Si", 0.3376, 0.6719, 0.0008], ["Si", 0.337, 0.1724, 0.0006], ["Si", 0.501, 0.5052, 0.9988], ["Si", 0.671, 0.8368, 0.9984], ["Si", 0.4988, 0.0045, 0.9977], ["Si", 0.6733, 0.3405, 0.0014], ["Si", 0.8349, 0.67, 0.9995], ["Si", 0.8322, 0.1676, 0.9992], ["C", 0.1675, 0.6673, 0.0137], ["C", 0.3332, 0.0023, 0.0136], ["C", 0.1703, 0.1703, 0.0145], ["C", 0.3353, 0.5038, 0.0144], ["C", 0.5048, 0.8397, 0.0132], ["C", 0.5038, 0.3391, 0.014], ["C", 0.6682, 0.6697, 0.0134], ["C", 0.8368, 0.0022, 0.0131], ["C", 0.6659, 0.1685, 0.0139], ["C", 0.84, 0.5059, 0.014], ["C", 0.0006, 0.8366, 0.0137], ["C", 0.0007, 0.3344, 0.0142], ["Si", 0.1663, 0.6663, 0.0572], ["Si", 0.3335, 0.0004, 0.0571], ["Si", 0.1668, 0.1668, 0.0575], ["Si", 0.3339, 0.5007, 0.0575], ["Si", 0.5015, 0.8351, 0.0569], ["Si", 0.5005, 0.3345, 0.0573], ["Si", 0.667, 0.6675, 0.0569], ["Si", 0.8339, 0.0001, 0.0566], ["Si", 0.6661, 0.1663, 0.0571], ["Si", 0.835, 0.5013, 0.0574], ["Si", 0.9999, 0.8341, 0.057], ["Si", 0.9998, 0.3335, 0.0573], ["C", 0.1667, 0.5, 0.0716], ["C", 0.3333, 0.8333, 0.0716], ["C", 0.1667, 1.0, 0.0716], ["C", 0.3333, 0.3333, 0.0716], ["C", 0.5, 0.6667, 0.0716], ["C", 0.5, 0.1667, 0.0716], ["C", 0.6667, 0.5, 0.0716], ["C", 0.8333, 0.8333, 0.0716], ["C", 0.6667, 1.0, 0.0716], ["C", 0.8333, 0.3333, 0.0716], ["C", 0.0, 0.6667, 0.0716], ["C", 0.0, 0.1667, 0.0716], ["Si", 0.1667, 0.5, 0.1147], ["Si", 0.3333, 0.8333, 0.1147], ["Si", 0.1667, 1.0, 0.1147], ["Si", 0.3333, 0.3333, 0.1147], ["Si", 0.5, 0.6667, 0.1147], ["Si", 0.5, 0.1667, 0.1147], ["Si", 0.6667, 0.5, 0.1147], ["Si", 0.8333, 0.8333, 0.1147], ["Si", 0.6667, 1.0, 0.1147], ["Si", 0.8333, 0.3333, 0.1147], ["Si", 0.0, 0.6667, 0.1147], ["Si", 0.0, 0.1667, 0.1147], ["C", 0.1667, 0.6667, 0.1291], ["C", 0.3333, 0.0, 0.1291], ["C", 0.1667, 0.1667, 0.1291], ["C", 0.3333, 0.5, 0.1291], ["C", 0.5, 0.8333, 0.1291], ["C", 0.5, 0.3333, 0.1291], ["C", 0.6667, 0.6667, 0.1291], ["C", 0.8333, 0.0, 0.1291], ["C", 0.6667, 0.1667, 0.1291], ["C", 0.8333, 0.5, 0.1291], ["C", 0.0, 0.8333, 0.1291], ["C", 0.0, 0.3333, 0.1291], ["Si", 0.1667, 0.6667, 0.1721], ["Si", 0.3333, 0.0, 0.1721], ["Si", 0.1667, 0.1667, 0.1721], ["Si", 0.3333, 0.5, 0.1721], ["Si", 0.5, 0.8333, 0.1721], ["Si", 0.5, 0.3333, 0.1721], ["Si", 0.6667, 0.6667, 0.1721], ["Si", 0.8333, 0.0, 0.1721], ["Si", 0.6667, 0.1667, 0.1721], ["Si", 0.8333, 0.5, 0.1721], ["Si", 0.0, 0.8333, 0.1721], ["Si", 0.0, 0.3333, 0.1721], ["C", 1.0, 0.5, 0.1863], ["C", 0.1667, 0.8333, 0.1863], ["C", 0.0, 0.0, 0.1863], ["C", 0.1667, 0.3333, 0.1863], ["C", 0.3333, 0.6667, 0.1863], ["C", 0.3333, 0.1667, 0.1863], ["C", 0.5, 0.5, 0.1863], ["C", 0.6667, 0.8333, 0.1863], ["C", 0.5, 1.0, 0.1863], ["C", 0.6667, 0.3333, 0.1863], ["C", 0.8333, 0.6667, 0.1863], ["C", 0.8333, 0.1667, 0.1863], ["Si", 1.0, 0.5, 0.2294], ["Si", 0.1667, 0.8333, 0.2294], ["Si", 0.0, 0.0, 0.2294], ["Si", 0.1667, 0.3333, 0.2294], ["Si", 0.3333, 0.6667, 0.2294], ["Si", 0.3333, 0.1667, 0.2294], ["Si", 0.5, 0.5, 0.2294], ["Si", 0.6667, 0.8333, 0.2294], ["Si", 0.5, 1.0, 0.2294], ["Si", 0.6667, 0.3333, 0.2294], ["Si", 0.8333, 0.6667, 0.2294], ["Si", 0.8333, 0.1667, 0.2294], ["C", 0.1667, 0.6667, 0.2438], ["C", 0.3333, 0.0, 0.2438], ["C", 0.1667, 0.1667, 0.2438], ["C", 0.3333, 0.5, 0.2438], ["C", 0.5, 0.8333, 0.2438], ["C", 0.5, 0.3333, 0.2438], ["C", 0.6667, 0.6667, 0.2438], ["C", 0.8333, 0.0, 0.2438], ["C", 0.6667, 0.1667, 0.2438], ["C", 0.8333, 0.5, 0.2438], ["C", 0.0, 0.8333, 0.2438], ["C", 0.0, 0.3333, 0.2438], ["H", 0.1667, 0.6667, 0.2682], ["H", 0.3333, 0.0, 0.2682], ["H", 0.1667, 0.1667, 0.2682], ["H", 0.3333, 0.5, 0.2682], ["H", 0.5, 0.8333, 0.2682], ["H", 0.5, 0.3333, 0.2682], ["H", 0.6667, 0.6667, 0.2682], ["H", 0.8333, 0.0, 0.2682], ["H", 0.6667, 0.1667, 0.2682], ["H", 0.8333, 0.5, 0.2682], ["H", 0.0, 0.8333, 0.2682], ["H", 0.0, 0.3333, 0.2682], ["O", 0.1411, 0.6954, 0.854], ["Zr", 0.5306, 0.4453, 0.8792], ["Zr", 0.8647, 0.5282, 0.927], ["N", 0.159, 0.8332, 0.6661], ["Zr", 0.5306, 0.2131, 0.9364], ["O", 0.6402, 0.1548, 0.9046], ["O", 0.4906, 0.5159, 0.9619], ["Zr", 0.6695, 0.3781, 0.8091], ["O", 0.6746, 0.8435, 0.6602], ["O", 0.0053, 0.0044, 0.6631], ["O", 0.2959, 0.5486, 0.8464], ["O", 0.6078, 0.4808, 0.7758], ["Al", 0.3542, 0.0619, 0.7764], ["O", 0.9965, 0.4788, 0.96], ["Zr", 0.9039, 0.2269, 0.8162], ["N", 0.9761, 0.6447, 0.7195], ["O", 0.8619, 0.5199, 0.779], ["Zr", 0.3822, 0.7513, 0.7523], ["O", 0.0337, 0.3436, 0.7797], ["O", 0.6418, 0.4889, 0.7187], ["O", 0.4358, 0.9662, 0.8418], ["N", 0.8701, 0.8779, 0.8529], ["Zr", 0.4598, 0.5921, 0.8168], ["Zr", 0.0462, 0.8372, 0.8675], ["O", 0.36, 0.2939, 0.8516], ["N", 0.0503, 0.2477, 0.9097], ["Zr", 0.1596, 0.6546, 0.6888], ["Al", 0.7379, 0.8724, 0.7619], ["O", 0.6752, 0.3643, 0.6614], ["O", 0.0768, 0.0162, 0.8973], ["O", 0.2059, 0.6601, 0.7789], ["Al", 0.0007, 0.3123, 0.9451], ["O", 0.3451, 0.8431, 0.7128], ["O", 0.1741, 0.0451, 0.7779], ["O", 0.3251, 0.3922, 0.7881], ["N", 0.9215, 0.4242, 0.8885], ["Zr", 0.799, 0.6263, 0.7503], ["O", 0.3862, 0.203, 0.9045], ["O", 0.6596, 0.4238, 0.9104], ["N", 0.9521, 0.7212, 0.9067], ["O", 0.9865, 0.4852, 0.6624], ["Al", 0.3747, 0.5264, 0.6883], ["N", 0.6099, 0.5542, 0.8364], ["O", 0.605, 0.2893, 0.8551], ["O", 0.8153, 0.66, 0.6623], ["N", 0.8097, 0.0562, 0.7815], ["O", 0.4697, 0.6645, 0.7164], ["Zr", 0.5856, 0.9631, 0.8136], ["Al", 0.6911, 0.8219, 0.8735], ["N", 0.6416, 0.931, 0.732], ["Zr", 0.2213, 0.2066, 0.8181], ["N", 0.2481, 0.6185, 0.9065], ["Al", 0.9646, 0.5448, 0.8541], ["Zr", 0.4325, 0.3565, 0.7517], ["O", 0.1691, 0.3373, 0.6615], ["N", 0.5505, 0.7945, 0.8437], ["O", 0.4939, 0.8338, 0.9088], ["Zr", 0.6799, 0.012, 0.932], ["Zr", 0.1878, 0.1804, 0.9298], ["O", 0.2886, 0.915, 0.8924], ["Zr", 0.3868, 0.1044, 0.8634], ["Al", 0.9425, 0.2007, 0.7527], ["N", 0.333, 0.6554, 0.6647], ["Zr", 0.0319, 0.5168, 0.7565], ["N", 0.8613, 0.2896, 0.7314], ["Al", 0.6475, 0.5038, 0.679], ["Al", 0.9595, 0.0703, 0.8766], ["O", 0.8313, 0.1698, 0.6616], ["Zr", 0.3653, 0.0371, 0.6938], ["Zr", 0.8035, 0.3002, 0.6886], ["O", 0.3475, 0.1882, 0.9627], ["O", 0.6766, 0.837, 0.9598], ["Zr", 0.1686, 0.1872, 0.6892], ["N", 0.3267, 0.1646, 0.665], ["O", 0.4368, 0.2202, 0.7993], ["O", 0.4151, 0.1609, 0.7401], ["O", 0.8998, 0.6542, 0.8392], ["N", 0.7986, 0.9615, 0.9028], ["N", 0.4981, 0.5066, 0.6624], ["Zr", 0.9761, 0.8111, 0.693], ["O", 0.201, 0.0186, 0.84], ["O", 0.3243, 0.369, 0.714], ["Zr", 0.3016, 0.8187, 0.933], ["O", 0.1648, 0.8222, 0.9628], ["O", 0.7863, 0.759, 0.7871], ["O", 0.6865, 0.358, 0.964], ["O", 0.48, 0.979, 0.6606], ["O", 0.8347, 0.6701, 0.9616], ["Zr", 0.3535, 0.7628, 0.8667], ["Zr", 0.442, 0.6187, 0.9284], ["N", 0.8764, 0.8454, 0.7337], ["N", 0.4887, 0.0093, 0.9574], ["O", 0.3474, 0.428, 0.9037], ["O", 0.1898, 0.5542, 0.7245], ["O", 0.1625, 0.3317, 0.9635], ["N", 0.054, 0.2114, 0.8433], ["O", 0.6092, 0.6582, 0.8972], ["O", 0.5969, 0.1495, 0.7037], ["O", 0.3467, 0.6843, 0.9633], ["O", 0.1599, 0.9989, 0.7136], ["Al", 0.7482, 0.2616, 0.8724], ["O", 0.5396, 0.7576, 0.7828], ["Zr", 0.153, 0.4267, 0.883], ["Zr", 0.5423, 0.852, 0.6906], ["Zr", 0.6403, 0.1103, 0.7478], ["N", 0.8305, 0.1705, 0.9604], ["O", 0.0548, 0.1541, 0.733], ["O", 0.6825, 0.211, 0.7922], ["Zr", 0.8864, 0.853, 0.9312], ["Al", 0.0555, 0.9965, 0.7464], ["N", 0.0296, 0.0143, 0.9588], ["Al", 0.7908, 0.7242, 0.8264], ["N", 0.4463, 0.9557, 0.7754], ["O", 0.8698, 0.3938, 0.83], ["O", 0.7386, 0.1173, 0.8474]]}, "structure_after_r2scan": {"lattice_angstrom": [[9.228, 5.328, 0.0], [-9.228, 5.328, 0.0], [0.0, 0.0, 43.9]], "sites_fractional": [["Si", 0.9968, 0.4962, 0.6242], ["Si", 0.1647, 0.8327, 0.6269], ["Si", 0.9984, 0.9998, 0.625], ["Si", 0.1664, 0.3342, 0.6236], ["Si", 0.333, 0.663, 0.6255], ["Si", 0.3325, 0.1665, 0.6258], ["Si", 0.4959, 0.4999, 0.6243], ["Si", 0.6673, 0.8324, 0.6234], ["Si", 0.4951, 0.9949, 0.6238], ["Si", 0.6642, 0.336, 0.6236], ["Si", 0.8289, 0.6656, 0.6235], ["Si", 0.8315, 0.1646, 0.6242], ["C", 0.1649, 0.6654, 0.6115], ["C", 0.3303, 0.9985, 0.6107], ["C", 0.1653, 0.1659, 0.6106], ["C", 0.3307, 0.4988, 0.6093], ["C", 0.4989, 0.831, 0.6099], ["C", 0.4977, 0.3324, 0.6101], ["C", 0.6652, 0.6657, 0.6092], ["C", 0.8336, 0.0004, 0.6101], ["C", 0.664, 0.1663, 0.6111], ["C", 0.8327, 0.5002, 0.6099], ["C", 0.998, 0.8324, 0.6112], ["C", 0.9979, 0.3315, 0.6101], ["Si", 0.1665, 0.6666, 0.5677], ["Si", 0.3323, 0.9995, 0.5674], ["Si", 0.1666, 0.1664, 0.5673], ["Si", 0.3329, 0.4999, 0.5668], ["Si", 0.4993, 0.8323, 0.567], ["Si", 0.4992, 0.3327, 0.5671], ["Si", 0.6663, 0.6664, 0.5667], ["Si", 0.8338, 0.0002, 0.567], ["Si", 0.6659, 0.1666, 0.5672], ["Si", 0.8333, 0.5003, 0.5668], ["Si", 0.9998, 0.8332, 0.5674], ["Si", 0.9999, 0.3331, 0.5669], ["C", 0.1667, 0.5, 0.5527], ["C", 0.3333, 0.8333, 0.5527], ["C", 0.1667, 1.0, 0.5527], ["C", 0.3333, 0.3333, 0.5527], ["C", 0.5, 0.6667, 0.5527], ["C", 0.5, 0.1667, 0.5527], ["C", 0.6667, 0.5, 0.5527], ["C", 0.8333, 0.8333, 0.5527], ["C", 0.6667, 1.0, 0.5527], ["C", 0.8333, 0.3333, 0.5527], ["C", 0.0, 0.6667, 0.5527], ["C", 0.0, 0.1667, 0.5527], ["Si", 0.1667, 0.5, 0.5095], ["Si", 0.3333, 0.8333, 0.5095], ["Si", 0.1667, 1.0, 0.5095], ["Si", 0.3333, 0.3333, 0.5095], ["Si", 0.5, 0.6667, 0.5095], ["Si", 0.5, 0.1667, 0.5095], ["Si", 0.6667, 0.5, 0.5095], ["Si", 0.8333, 0.8333, 0.5095], ["Si", 0.6667, 1.0, 0.5095], ["Si", 0.8333, 0.3333, 0.5095], ["Si", 0.0, 0.6667, 0.5095], ["Si", 0.0, 0.1667, 0.5095], ["C", 0.1667, 0.6667, 0.4952], ["C", 0.3333, 0.0, 0.4952], ["C", 0.1667, 0.1667, 0.4952], ["C", 0.3333, 0.5, 0.4952], ["C", 0.5, 0.8333, 0.4952], ["C", 0.5, 0.3333, 0.4952], ["C", 0.6667, 0.6667, 0.4952], ["C", 0.8333, 0.0, 0.4952], ["C", 0.6667, 0.1667, 0.4952], ["C", 0.8333, 0.5, 0.4952], ["C", 0.0, 0.8333, 0.4952], ["C", 0.0, 0.3333, 0.4952], ["Si", 0.1667, 0.6667, 0.4522], ["Si", 0.3333, 0.0, 0.4522], ["Si", 0.1667, 0.1667, 0.4522], ["Si", 0.3333, 0.5, 0.4522], ["Si", 0.5, 0.8333, 0.4522], ["Si", 0.5, 0.3333, 0.4522], ["Si", 0.6667, 0.6667, 0.4522], ["Si", 0.8333, 0.0, 0.4522], ["Si", 0.6667, 0.1667, 0.4522], ["Si", 0.8333, 0.5, 0.4522], ["Si", 0.0, 0.8333, 0.4522], ["Si", 0.0, 0.3333, 0.4522], ["C", 1.0, 0.5, 0.438], ["C", 0.1667, 0.8333, 0.438], ["C", 0.0, 0.0, 0.438], ["C", 0.1667, 0.3333, 0.438], ["C", 0.3333, 0.6667, 0.438], ["C", 0.3333, 0.1667, 0.438], ["C", 0.5, 0.5, 0.438], ["C", 0.6667, 0.8333, 0.438], ["C", 0.5, 1.0, 0.438], ["C", 0.6667, 0.3333, 0.438], ["C", 0.8333, 0.6667, 0.438], ["C", 0.8333, 0.1667, 0.438], ["Si", 1.0, 0.5, 0.3948], ["Si", 0.1667, 0.8333, 0.3948], ["Si", 0.0, 0.0, 0.3948], ["Si", 0.1667, 0.3333, 0.3948], ["Si", 0.3333, 0.6667, 0.3948], ["Si", 0.3333, 0.1667, 0.3948], ["Si", 0.5, 0.5, 0.3948], ["Si", 0.6667, 0.8333, 0.3948], ["Si", 0.5, 1.0, 0.3948], ["Si", 0.6667, 0.3333, 0.3948], ["Si", 0.8333, 0.6667, 0.3948], ["Si", 0.8333, 0.1667, 0.3948], ["C", 0.1667, 0.6667, 0.3805], ["C", 0.3333, 0.0, 0.3805], ["C", 0.1667, 0.1667, 0.3805], ["C", 0.3333, 0.5, 0.3805], ["C", 0.5, 0.8333, 0.3805], ["C", 0.5, 0.3333, 0.3805], ["C", 0.6667, 0.6667, 0.3805], ["C", 0.8333, 0.0, 0.3805], ["C", 0.6667, 0.1667, 0.3805], ["C", 0.8333, 0.5, 0.3805], ["C", 0.0, 0.8333, 0.3805], ["C", 0.0, 0.3333, 0.3805], ["H", 0.1667, 0.6667, 0.3561], ["H", 0.3333, 0.0, 0.3561], ["H", 0.1667, 0.1667, 0.3561], ["H", 0.3333, 0.5, 0.3561], ["H", 0.5, 0.8333, 0.3561], ["H", 0.5, 0.3333, 0.3561], ["H", 0.6667, 0.6667, 0.3561], ["H", 0.8333, 0.0, 0.3561], ["H", 0.6667, 0.1667, 0.3561], ["H", 0.8333, 0.5, 0.3561], ["H", 0.0, 0.8333, 0.3561], ["H", 0.0, 0.3333, 0.3561], ["Si", 0.0011, 0.4961, 0.9991], ["Si", 0.1651, 0.8318, 0.0002], ["Si", 0.0062, 0.0031, 0.9984], ["Si", 0.1685, 0.3334, 0.0012], ["Si", 0.3361, 0.6688, 0.001], ["Si", 0.3362, 0.1697, 0.0006], ["Si", 0.5, 0.5026, 0.9993], ["Si", 0.6703, 0.8335, 0.999], ["Si", 0.4975, 0.0008, 0.9978], ["Si", 0.6712, 0.3366, 0.0014], ["Si", 0.834, 0.6667, 0.9998], ["Si", 0.8311, 0.1645, 0.9993], ["C", 0.1664, 0.6647, 0.0138], ["C", 0.3324, 0.0002, 0.0137], ["C", 0.17, 0.1684, 0.0145], ["C", 0.3339, 0.5011, 0.0145], ["C", 0.5036, 0.8365, 0.0134], ["C", 0.5028, 0.3366, 0.0141], ["C", 0.6678, 0.667, 0.0138], ["C", 0.836, 0.9998, 0.0134], ["C", 0.6651, 0.1659, 0.014], ["C", 0.8383, 0.5024, 0.014], ["C", 0.0002, 0.8337, 0.0139], ["C", 0.0001, 0.3318, 0.0143], ["Si", 0.166, 0.6657, 0.0571], ["Si", 0.3334, 0.0001, 0.057], ["Si", 0.1669, 0.1665, 0.0574], ["Si", 0.3334, 0.5001, 0.0574], ["Si", 0.5012, 0.8346, 0.0568], ["Si", 0.5003, 0.334, 0.0572], ["Si", 0.6669, 0.6669, 0.057], ["Si", 0.8338, 0.9997, 0.0567], ["Si", 0.6658, 0.1656, 0.057], ["Si", 0.8347, 0.5007, 0.0573], ["Si", 0.9998, 0.8336, 0.057], ["Si", 0.9997, 0.333, 0.0573], ["C", 0.1667, 0.5, 0.0716], ["C", 0.3333, 0.8333, 0.0716], ["C", 0.1667, 1.0, 0.0716], ["C", 0.3333, 0.3333, 0.0716], ["C", 0.5, 0.6667, 0.0716], ["C", 0.5, 0.1667, 0.0716], ["C", 0.6667, 0.5, 0.0716], ["C", 0.8333, 0.8333, 0.0716], ["C", 0.6667, 1.0, 0.0716], ["C", 0.8333, 0.3333, 0.0716], ["C", 0.0, 0.6667, 0.0716], ["C", 0.0, 0.1667, 0.0716], ["Si", 0.1667, 0.5, 0.1147], ["Si", 0.3333, 0.8333, 0.1147], ["Si", 0.1667, 1.0, 0.1147], ["Si", 0.3333, 0.3333, 0.1147], ["Si", 0.5, 0.6667, 0.1147], ["Si", 0.5, 0.1667, 0.1147], ["Si", 0.6667, 0.5, 0.1147], ["Si", 0.8333, 0.8333, 0.1147], ["Si", 0.6667, 1.0, 0.1147], ["Si", 0.8333, 0.3333, 0.1147], ["Si", 0.0, 0.6667, 0.1147], ["Si", 0.0, 0.1667, 0.1147], ["C", 0.1667, 0.6667, 0.1291], ["C", 0.3333, 0.0, 0.1291], ["C", 0.1667, 0.1667, 0.1291], ["C", 0.3333, 0.5, 0.1291], ["C", 0.5, 0.8333, 0.1291], ["C", 0.5, 0.3333, 0.1291], ["C", 0.6667, 0.6667, 0.1291], ["C", 0.8333, 0.0, 0.1291], ["C", 0.6667, 0.1667, 0.1291], ["C", 0.8333, 0.5, 0.1291], ["C", 0.0, 0.8333, 0.1291], ["C", 0.0, 0.3333, 0.1291], ["Si", 0.1667, 0.6667, 0.1721], ["Si", 0.3333, 0.0, 0.1721], ["Si", 0.1667, 0.1667, 0.1721], ["Si", 0.3333, 0.5, 0.1721], ["Si", 0.5, 0.8333, 0.1721], ["Si", 0.5, 0.3333, 0.1721], ["Si", 0.6667, 0.6667, 0.1721], ["Si", 0.8333, 0.0, 0.1721], ["Si", 0.6667, 0.1667, 0.1721], ["Si", 0.8333, 0.5, 0.1721], ["Si", 0.0, 0.8333, 0.1721], ["Si", 0.0, 0.3333, 0.1721], ["C", 1.0, 0.5, 0.1863], ["C", 0.1667, 0.8333, 0.1863], ["C", 0.0, 0.0, 0.1863], ["C", 0.1667, 0.3333, 0.1863], ["C", 0.3333, 0.6667, 0.1863], ["C", 0.3333, 0.1667, 0.1863], ["C", 0.5, 0.5, 0.1863], ["C", 0.6667, 0.8333, 0.1863], ["C", 0.5, 1.0, 0.1863], ["C", 0.6667, 0.3333, 0.1863], ["C", 0.8333, 0.6667, 0.1863], ["C", 0.8333, 0.1667, 0.1863], ["Si", 1.0, 0.5, 0.2294], ["Si", 0.1667, 0.8333, 0.2294], ["Si", 0.0, 0.0, 0.2294], ["Si", 0.1667, 0.3333, 0.2294], ["Si", 0.3333, 0.6667, 0.2294], ["Si", 0.3333, 0.1667, 0.2294], ["Si", 0.5, 0.5, 0.2294], ["Si", 0.6667, 0.8333, 0.2294], ["Si", 0.5, 1.0, 0.2294], ["Si", 0.6667, 0.3333, 0.2294], ["Si", 0.8333, 0.6667, 0.2294], ["Si", 0.8333, 0.1667, 0.2294], ["C", 0.1667, 0.6667, 0.2438], ["C", 0.3333, 0.0, 0.2438], ["C", 0.1667, 0.1667, 0.2438], ["C", 0.3333, 0.5, 0.2438], ["C", 0.5, 0.8333, 0.2438], ["C", 0.5, 0.3333, 0.2438], ["C", 0.6667, 0.6667, 0.2438], ["C", 0.8333, 0.0, 0.2438], ["C", 0.6667, 0.1667, 0.2438], ["C", 0.8333, 0.5, 0.2438], ["C", 0.0, 0.8333, 0.2438], ["C", 0.0, 0.3333, 0.2438], ["H", 0.1667, 0.6667, 0.2682], ["H", 0.3333, 0.0, 0.2682], ["H", 0.1667, 0.1667, 0.2682], ["H", 0.3333, 0.5, 0.2682], ["H", 0.5, 0.8333, 0.2682], ["H", 0.5, 0.3333, 0.2682], ["H", 0.6667, 0.6667, 0.2682], ["H", 0.8333, 0.0, 0.2682], ["H", 0.6667, 0.1667, 0.2682], ["H", 0.8333, 0.5, 0.2682], ["H", 0.0, 0.8333, 0.2682], ["H", 0.0, 0.3333, 0.2682], ["O", 0.1389, 0.6865, 0.8549], ["Zr", 0.5275, 0.4364, 0.8796], ["Zr", 0.8617, 0.5194, 0.9272], ["N", 0.1598, 0.8307, 0.6665], ["Zr", 0.5268, 0.2045, 0.9358], ["O", 0.6386, 0.1449, 0.9049], ["O", 0.4894, 0.5119, 0.9625], ["Zr", 0.675, 0.3696, 0.8105], ["O", 0.6764, 0.8397, 0.6605], ["O", 0.0037, 0.0009, 0.6632], ["O", 0.2959, 0.5406, 0.8468], ["O", 0.6168, 0.4584, 0.7755], ["Al", 0.3597, 0.0598, 0.7788], ["O", 0.9941, 0.4729, 0.9603], ["Zr", 0.9046, 0.2183, 0.8164], ["N", 0.9751, 0.6376, 0.719], ["O", 0.8794, 0.5241, 0.7798], ["Zr", 0.3849, 0.7446, 0.752], ["O", 0.0393, 0.3318, 0.7801], ["O", 0.6419, 0.4918, 0.7186], ["O", 0.4324, 0.953, 0.8414], ["N", 0.8688, 0.8675, 0.8536], ["Zr", 0.4598, 0.584, 0.8171], ["Zr", 0.0453, 0.8276, 0.8679], ["O", 0.3552, 0.2941, 0.852], ["N", 0.0461, 0.237, 0.9098], ["Zr", 0.1588, 0.6515, 0.6888], ["Al", 0.7398, 0.8641, 0.7617], ["O", 0.6757, 0.3619, 0.6619], ["O", 0.0719, 0.0051, 0.8986], ["O", 0.2156, 0.6449, 0.78], ["Al", 0.9984, 0.3059, 0.9449], ["O", 0.3456, 0.8394, 0.7131], ["O", 0.1771, 0.0376, 0.7792], ["O", 0.3391, 0.383, 0.7873], ["N", 0.918, 0.4147, 0.8893], ["Zr", 0.8064, 0.6194, 0.7512], ["O", 0.3853, 0.1933, 0.903], ["O", 0.6552, 0.4159, 0.9112], ["N", 0.9498, 0.713, 0.9073], ["O", 0.987, 0.4828, 0.6624], ["Al", 0.3699, 0.5193, 0.6871], ["N", 0.6087, 0.5464, 0.8366], ["O", 0.6112, 0.2885, 0.8565], ["O", 0.8152, 0.6573, 0.6623], ["N", 0.8088, 0.0486, 0.781], ["O", 0.4665, 0.6543, 0.7164], ["Zr", 0.5843, 0.9528, 0.814], ["Al", 0.6898, 0.8117, 0.8739], ["N", 0.6403, 0.9204, 0.7319], ["Zr", 0.2218, 0.2002, 0.8181], ["N", 0.2442, 0.6078, 0.9069], ["Al", 0.9639, 0.5351, 0.8549], ["Zr", 0.4431, 0.366, 0.7482], ["O", 0.1713, 0.3361, 0.6616], ["N", 0.5502, 0.7865, 0.844], ["O", 0.4894, 0.8231, 0.9095], ["Zr", 0.6792, 0.0046, 0.9326], ["Zr", 0.1861, 0.1734, 0.9296], ["O", 0.2898, 0.9064, 0.8921], ["Zr", 0.389, 0.1003, 0.8606], ["Al", 0.9449, 0.1915, 0.7528], ["N", 0.3337, 0.6535, 0.6648], ["Zr", 0.0377, 0.5057, 0.7575], ["N", 0.8666, 0.2844, 0.7318], ["Al", 0.6483, 0.5028, 0.6787], ["Al", 0.9573, 0.0607, 0.877], ["O", 0.8306, 0.1691, 0.6618], ["Zr", 0.3669, 0.0328, 0.6939], ["Zr", 0.8061, 0.2994, 0.6892], ["O", 0.3473, 0.1836, 0.9626], ["O", 0.6769, 0.8335, 0.9606], ["Zr", 0.1658, 0.1808, 0.6888], ["N", 0.3267, 0.1592, 0.6654], ["O", 0.4315, 0.1871, 0.8089], ["O", 0.4198, 0.1688, 0.7437], ["O", 0.8963, 0.642, 0.8401], ["N", 0.795, 0.9518, 0.9031], ["N", 0.4976, 0.5029, 0.6623], ["Zr", 0.9751, 0.8069, 0.6931], ["O", 0.1925, 0.0129, 0.8419], ["O", 0.3195, 0.3641, 0.7126], ["Zr", 0.2983, 0.8115, 0.933], ["O", 0.1652, 0.8193, 0.963], ["O", 0.7831, 0.7474, 0.7874], ["O", 0.6813, 0.3481, 0.964], ["O", 0.483, 0.9781, 0.6612], ["O", 0.8345, 0.6656, 0.9621], ["Zr", 0.3522, 0.7544, 0.8672], ["Zr", 0.4376, 0.6097, 0.929], ["N", 0.8837, 0.8402, 0.7348], ["N", 0.4879, 0.0028, 0.9576], ["O", 0.3428, 0.4157, 0.9054], ["O", 0.1907, 0.5519, 0.7243], ["O", 0.1603, 0.3269, 0.9633], ["N", 0.0513, 0.2018, 0.8438], ["O", 0.6034, 0.648, 0.8974], ["O", 0.5981, 0.1508, 0.7055], ["O", 0.3429, 0.6783, 0.9635], ["O", 0.1656, 0.9948, 0.714], ["Al", 0.7473, 0.2513, 0.8734], ["O", 0.54, 0.7487, 0.7827], ["Zr", 0.1542, 0.4169, 0.8832], ["Zr", 0.5411, 0.8432, 0.6903], ["Zr", 0.6421, 0.1012, 0.748], ["N", 0.829, 0.1643, 0.9605], ["O", 0.057, 0.1455, 0.733], ["O", 0.685, 0.2067, 0.7918], ["Zr", 0.8865, 0.8469, 0.9318], ["Al", 0.0635, 0.992, 0.7469], ["N", 0.0276, 0.0099, 0.9592], ["Al", 0.7905, 0.7147, 0.8268], ["N", 0.4492, 0.9501, 0.775], ["O", 0.8749, 0.3865, 0.8301], ["O", 0.737, 0.1095, 0.8473]]}, "definitions": "The barrier for holes is the channel's valence edge less the insulator's, and that for electrons is the insulator's conduction edge less the channel's. By our own rule, the glass's valence edge passes over one filled level for every 20 anions, which in oxides usually puts it 0.2 to 0.7 eV under the highest, and with nitrogen can put it further. Its conduction edge passes over up to as many empty levels that are spread over fewer than ten atoms.", "run_times": ["r²SCAN and HSE06 on the channel's crystal (8 atoms): 8 s on 16 vCPUs (Intel Xeon).", "melt, quench and vibrations of the glass with PET-MAD, 6 runs (107 atoms): 2,215 to 2,311 s each on 4 vCPUs (AMD EPYC).", "r²SCAN relaxation of the glass in the DFT code, 6 runs (107 atoms): 127 to 222 s each on 16 vCPUs (AMD EPYC, Intel Xeon).", "levels of the glass in the DFT code, once with HSE06 and twice with dielectric-dependent PBE0, 6 runs (107 atoms): 188 to 457 s each on 16 vCPUs (AMD EPYC, Intel Xeon).", "melt and quench of the insulator on the channel with PET-MAD, 10 runs (283 atoms): 1,359 to 3,996 s each on 16 vCPUs (AMD EPYC).", "r²SCAN relaxation of the stack in the DFT code, 10 runs (379 atoms): 207 to 467 s each on 16 vCPUs (AMD EPYC, Intel Xeon)."]}